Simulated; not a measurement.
{"material": "amorphous SiO₂/largely crystalline HfO₂ with an oxide layer of 50% Ta and 50% Y, at 3.6×10¹⁴ cations/cm²", "family": "thinner and thicker dipole layers between amorphous silica and largely crystalline hafnia", "design": {"dopant": "Y", "codopant": "Ta", "share": 50, "cations": 4}, "added_cations_1e14_per_cm2": {"Ta": 1.81, "Y": 1.81}, "method": "Learned potentials made this structure. NEP89 quenched the two films, and PET-MAD relaxed them, and then, with every mass set to 25 u, melted the middle of the stack at 5000 K, held it at 3200 K for 4.5 ps, cooled it to 1400 K in 9 ps and then to 100 K, and relaxed it. r²SCAN at 500 eV (PAW, Γ point, dipole correction) then relaxed it for up to 12 steps, towards 0.12 eV/Å. Atoms tagged 0 stayed where the potentials put them, and those tagged 2 moved as one body. The undoped stacks' and crystalline oxides' values were calculated beforehand in the DFT code, with the same PAW files. A threshold shift is the vacuum step of a blank, which is the same stack with a layer of HfO₂, less this stack's. The blank's layer has as many cations as this one. What HSE06 adds to the blank is taken from a blank with eight. No cell was tested for whether bonds still join the silica to the hafnia.", "check_against_measurements": "At this dose the method failed its check. With La, Al and Y, mean shifts from the blank were 0.165 V off, where predicting no shift gives 0.166, though the three came out in the measured order. From the stack with no layer, which wasn't the check's zero, they were 0.05 V off. The measured values were interpolated or scaled from other doses, and the other elements and quantities are unchecked at this one. Measured with Ta alone, in other stacks: about +0.1 V from a cap of unknown dose (Sato et al., VLSI Symposium 2008). Measured with Y alone, in other stacks: −0.14 V for 0.1 nm of its oxide, and −0.22 V for 0.7 nm (Zheng et al., IEEE Transactions on Electron Devices, 2022).", "limits": "There is no silicon channel, gate metal or fixed charge, and the layer was put at the interface by hand. The potentials have no explicit long-range electrostatics. PET-MAD's energies favour large dipoles more than r²SCAN's do, so it probably exaggerates differences between layers. The slab's free faces can set its gap. The melt's height is fixed by an assumed volume for each oxide, which the added thickness mostly repeats.", "note": "This is one small glass. Its step scatters from glass to glass by 0.6 to 1.2 V, depending on the layer, so only the mean of many is a prediction. A state's shares are as the DFT code divides it among the atoms, and another division would give other shares.", "zero_of_the_shifts": "The blank only adds HfO₂ to HfO₂, which should shift nothing, yet its vacuum step lies 0.21 ± 0.05 V from that of the stack with no layer, for an unknown cause. So the zero of these shifts is unsure by about that much, and those from the blank were mostly more negative than the measured ones. This layer's mean shift is negative from the blank and positive from the stack with no layer, so the calculation doesn't show which way it moves a threshold.", "threshold_shift_of_all_cells_V": {"mean": -0.13, "standard_error": 0.082, "cells": 127, "mean_from_the_stack_with_no_layer": 0.084}, "r2SCAN": {"vacuum_step_hafnia_less_silica_eV": -1.731, "slab_gap_eV": 4.334, "highest_filled_state_shares": {"O": 0.95, "Si": 0.03, "Hf": 0.01, "Y": 0.01, "Ta": 0.0}, "lowest_empty_state_shares": {"O": 0.4, "Si": 0.0, "Hf": 0.6, "Y": 0.0, "Ta": 0.0}, "threshold_shift_V": -0.056, "largest_force_left_eV_per_angstrom": 0.116, "dopants": {"Ta": {"effective_coordination_number": 4.83, "oxygen_bond_angstrom": 1.905, "share_of_its_oxygens_on_Si": 0.2, "share_of_its_oxygens_on_Hf": 0.8}, "Y": {"effective_coordination_number": 5.49, "oxygen_bond_angstrom": 2.264, "share_of_its_oxygens_on_Si": 0.2, "share_of_its_oxygens_on_Hf": 0.8}}, "Si_O_Si_bridges": 45, "oxygens_on_one_Si": 6, "O_O_bonds": 0}, "structure_from_the_learned_potentials": {"cell_angstrom": [10.5, 10.5, 28.0], "elements": "O O O O O Si Si O Si Si Si Si O O O O O O Si O O O Si O Si Si O Si Si O O O O O O Si O O O O Si O O O O Si Si Si O O O Si Si Si O O O O O O O Si O O O Si O O Si Si O O Hf O O O Hf Hf O O O O Hf O O Hf O O Hf O Hf O O O Hf O O O O O Hf Hf O O O O O O O Hf O O O O O O O Hf Hf Hf Hf O O O O O Hf O O Hf Hf O O Hf Hf O O Hf Hf O Hf Hf O O O Y O O O O O Ta O Y Ta O", "tags": "000111011101001011000011101100111010001100010100101011000010011110001111122112112121112111222211122221122222211211121122211122222212112112111221111111111111", "positions_angstrom": [[0.65, 7.372, 8.632], [7.923, 1.244, 8.86], [8.606, 9.774, 5.847], [2.974, 2.905, 12.627], [2.736, 9.768, 10.851], [8.134, 6.401, 9.903], [7.054, 9.508, 6.29], [6.952, 5.916, 10.931], [8.235, 2.787, 9.221], [6.168, 4.491, 10.785], [3.577, 5.791, 7.222], [3.195, 9.257, 12.322], [9.646, 9.429, 8.155], [1.666, 3.479, 5.295], [8.871, 7.821, 10.144], [0.365, 2.667, 7.393], [0.761, 3.994, 11.615], [1.822, 4.1, 16.725], [6.63, 6.561, 7.025], [2.725, 1.775, 6.917], [2.504, 6.864, 6.623], [7.392, 6.573, 8.47], [1.892, 2.874, 11.417], [1.26, 1.383, 11.306], [4.575, 2.857, 12.87], [6.426, 0.661, 8.598], [5.689, 0.384, 10.024], [9.693, 4.167, 11.215], [10.016, 9.482, 6.587], [9.395, 3.806, 5.523], [9.504, 2.849, 10.218], [9.342, 5.334, 10.093], [4.786, 9.485, 12.26], [0.58, 0.2, 6.404], [7.164, 10.28, 12.242], [1.262, 1.297, 7.407], [8.175, 3.65, 7.836], [7.003, 2.709, 5.596], [7.062, 3.299, 10.213], [5.027, 4.641, 9.659], [0.353, 3.848, 6.247], [1.536, 0.612, 8.835], [5.041, 6.431, 7.314], [5.153, 1.473, 12.371], [3.737, 4.37, 6.476], [5.066, 4.688, 14.997], [5.783, 1.675, 5.906], [3.136, 2.977, 5.911], [8.881, 4.462, 12.568], [4.432, 2.27, 5.178], [2.297, 10.061, 13.443], [7.929, 3.869, 6.249], [3.457, 4.756, 9.973], [1.433, 0.084, 10.347], [6.676, 9.743, 7.863], [6.801, 7.912, 6.12], [5.627, 1.62, 7.54], [6.175, 0.134, 5.464], [4.483, 5.758, 13.91], [0.434, 5.36, 6.863], [0.163, 8.031, 6.17], [10.131, 8.47, 9.357], [0.273, 9.464, 10.464], [5.471, 4.01, 12.156], [3.286, 6.643, 19.125], [0.928, 6.899, 7.076], [2.892, 5.455, 8.654], [7.207, 5.324, 6.138], [5.735, 0.158, 11.638], [3.253, 6.142, 12.881], [2.757, 3.295, 10.101], [3.323, 5.574, 11.365], [10.436, 2.837, 16.58], [1.556, 0.158, 20.809], [10.3, 8.263, 22.819], [8.482, 6.599, 17.08], [6.964, 7.976, 17.254], [3.303, 1.575, 21.292], [1.292, 8.73, 18.366], [10.355, 0.912, 19.202], [6.805, 0.205, 22.764], [3.352, 4.102, 18.903], [10.301, 6.823, 21.295], [4.99, 1.723, 17.162], [4.508, 4.529, 16.563], [8.518, 5.137, 18.522], [5.052, 7.938, 21.005], [1.386, 6.414, 17.346], [1.67, 0.151, 18.681], [0.782, 9.241, 15.999], [5.053, 9.411, 22.394], [8.564, 5.41, 20.809], [3.302, 0.206, 22.765], [8.549, 7.936, 21.007], [3.322, 2.815, 17.42], [3.307, 1.412, 19.194], [10.351, 3.911, 18.568], [6.799, 8.264, 22.822], [5.052, 2.689, 21.002], [6.804, 5.454, 22.764], [5.053, 4.161, 22.392], [1.452, 5.069, 18.797], [1.652, 1.624, 17.273], [10.305, 5.454, 22.769], [3.303, 5.456, 22.767], [3.303, 8.266, 22.82], [8.564, 0.158, 20.809], [1.555, 5.408, 20.81], [10.305, 0.204, 22.767], [10.296, 7.772, 17.258], [10.377, 6.753, 15.315], [8.553, 2.687, 21.007], [6.683, 4.191, 18.365], [8.891, 9.092, 17.715], [8.832, 1.564, 17.149], [1.552, 7.936, 21.008], [5.09, 7.122, 17.303], [3.083, 7.787, 17.433], [3.301, 6.826, 21.294], [6.8, 6.825, 21.295], [1.553, 9.411, 22.394], [6.556, 9.574, 18.354], [6.846, 6.614, 19.137], [6.663, 4.739, 15.129], [5.057, 0.162, 20.809], [10.304, 3.014, 22.816], [8.553, 9.41, 22.394], [6.801, 3.015, 22.818], [1.555, 2.686, 21.005], [1.555, 4.16, 22.394], [8.481, 0.326, 18.642], [3.305, 3.014, 22.818], [3.621, 9.684, 17.889], [5.126, 5.459, 18.595], [6.802, 1.577, 21.293], [10.193, 6.515, 19.122], [7.254, 1.277, 14.907], [8.556, 4.16, 22.394], [5.099, 0.382, 18.671], [8.731, 4.067, 16.643], [7.65, 10.104, 14.148], [10.304, 1.573, 21.292], [5.054, 5.411, 20.808], [6.837, 1.449, 19.183], [1.958, 5.5, 13.6], [8.755, 5.207, 14.609], [9.588, 9.735, 13.786], [4.703, 3.156, 14.469], [0.342, 1.473, 15.025], [7.029, 8.668, 15.402], [2.805, 7.051, 15.586], [1.424, 5.656, 15.398], [0.119, 4.161, 15.006], [6.945, 2.715, 16.504], [0.698, 10.271, 14.497], [3.009, 7.712, 12.683]]}, "structure_after_r2SCAN": {"cell_angstrom": [10.5, 10.5, 28.0], "elements": "O O O O O Si Si O Si Si Si Si O O O O O O Si O O O Si O Si Si O Si Si O O O O O O Si O O O O Si O O O O Si Si Si O O O Si Si Si O O O O O O O Si O O O Si O O Si Si O O Hf O O O Hf Hf O O O O Hf O O Hf O O Hf O Hf O O O Hf O O O O O Hf Hf O O O O O O O Hf O O O O O O O Hf Hf Hf Hf O O O O O Hf O O Hf Hf O O Hf Hf O O Hf Hf O Hf Hf O O O Y O O O O O Ta O Y Ta O", "tags": "000111011101001011000011101100111010001100010100101011000010011110001111122112112121112111222211122221122222211211121122211122222212112112111221111111111111", "positions_angstrom": [[0.65, 7.372, 8.632], [7.923, 1.244, 8.86], [8.606, 9.774, 5.847], [3.016, 2.811, 12.596], [2.834, 9.844, 10.78], [8.15, 6.4, 9.885], [7.054, 9.508, 6.29], [6.959, 5.885, 10.894], [8.292, 2.773, 9.204], [6.21, 4.446, 10.703], [3.577, 5.791, 7.222], [3.368, 9.287, 12.204], [9.646, 9.429, 8.155], [1.666, 3.479, 5.295], [8.889, 7.819, 10.156], [0.365, 2.667, 7.393], [0.86, 4.031, 11.523], [2.146, 4.297, 16.417], [6.63, 6.561, 7.025], [2.725, 1.775, 6.917], [2.504, 6.864, 6.623], [7.392, 6.573, 8.47], [1.946, 2.861, 11.378], [1.272, 1.374, 11.312], [4.611, 2.824, 12.832], [6.426, 0.661, 8.598], [5.642, 0.493, 10.003], [9.782, 4.194, 11.138], [10.016, 9.482, 6.587], [9.395, 3.806, 5.523], [9.604, 2.864, 10.148], [9.372, 5.343, 10.021], [4.963, 9.436, 12.124], [0.58, 0.2, 6.404], [7.326, 10.35, 12.014], [1.262, 1.297, 7.407], [8.175, 3.65, 7.836], [7.003, 2.709, 5.596], [7.178, 3.272, 10.26], [5.126, 4.51, 9.504], [0.353, 3.848, 6.247], [1.536, 0.612, 8.835], [5.041, 6.431, 7.314], [5.234, 1.407, 12.486], [3.737, 4.37, 6.476], [5.345, 4.824, 14.765], [5.783, 1.675, 5.906], [3.136, 2.977, 5.911], [9.014, 4.54, 12.498], [4.432, 2.27, 5.178], [2.593, 10.122, 13.378], [7.929, 3.869, 6.249], [3.571, 4.7, 9.881], [1.47, 0.082, 10.338], [6.676, 9.743, 7.863], [6.801, 7.912, 6.12], [5.627, 1.62, 7.54], [6.175, 0.134, 5.464], [4.872, 5.95, 13.674], [0.434, 5.36, 6.863], [0.163, 8.031, 6.17], [10.146, 8.473, 9.358], [0.343, 9.432, 10.463], [5.472, 3.937, 12.042], [3.648, 6.808, 18.804], [0.928, 6.899, 7.076], [2.892, 5.455, 8.654], [7.207, 5.324, 6.138], [5.832, 0.197, 11.587], [3.576, 6.227, 12.691], [2.856, 3.255, 10.084], [3.598, 5.619, 11.204], [10.779, 3.042, 16.267], [1.922, 0.321, 20.473], [10.666, 8.426, 22.483], [8.864, 6.702, 16.74], [7.346, 8.108, 16.976], [3.669, 1.737, 20.956], [1.699, 8.898, 18.032], [10.718, 1.104, 18.869], [7.171, 0.368, 22.428], [3.69, 4.257, 18.591], [10.667, 6.986, 20.959], [5.336, 1.945, 16.865], [4.804, 4.811, 16.331], [8.868, 5.285, 18.224], [5.418, 8.1, 20.669], [1.75, 6.608, 17.052], [2.017, 0.34, 18.317], [0.807, 9.672, 15.849], [5.419, 9.574, 22.058], [8.93, 5.572, 20.474], [3.669, 0.368, 22.429], [8.916, 8.098, 20.672], [3.659, 3.006, 17.064], [3.636, 1.593, 18.851], [10.704, 4.089, 18.26], [7.165, 8.426, 22.486], [5.418, 2.852, 20.666], [7.17, 5.617, 22.428], [5.419, 4.323, 22.056], [1.817, 5.239, 18.48], [2.005, 1.803, 16.896], [10.672, 5.617, 22.433], [3.669, 5.619, 22.431], [3.67, 8.428, 22.484], [8.93, 0.32, 20.474], [1.921, 5.571, 20.474], [10.671, 0.366, 22.431], [10.653, 7.972, 16.981], [10.739, 7.057, 15.006], [8.919, 2.849, 20.671], [7.021, 4.371, 18.081], [9.199, 9.12, 17.672], [9.245, 1.665, 16.794], [1.918, 8.099, 20.672], [5.458, 7.316, 17.004], [3.469, 7.983, 17.108], [3.667, 6.988, 20.958], [7.166, 6.988, 20.959], [1.919, 9.573, 22.058], [6.882, 9.858, 17.78], [7.22, 6.806, 18.806], [6.934, 4.71, 14.851], [5.424, 0.325, 20.473], [10.671, 3.176, 22.48], [8.919, 9.572, 22.058], [7.167, 3.178, 22.482], [1.922, 2.849, 20.669], [1.921, 4.322, 22.058], [8.842, 0.481, 18.314], [3.671, 3.177, 22.483], [3.969, 9.892, 17.53], [5.464, 5.625, 18.276], [7.168, 1.739, 20.958], [10.563, 6.685, 18.811], [7.479, 1.215, 14.734], [8.922, 4.323, 22.058], [5.44, 0.579, 18.326], [9.024, 4.18, 16.392], [7.974, 10.136, 13.857], [10.67, 1.736, 20.956], [5.42, 5.573, 20.472], [7.213, 1.615, 18.847], [2.387, 5.449, 13.448], [8.981, 5.48, 14.467], [9.917, 10.023, 13.414], [4.74, 3.314, 14.391], [0.662, 1.827, 14.621], [7.554, 8.588, 15.055], [3.096, 7.346, 15.265], [1.723, 5.881, 15.143], [0.36, 4.473, 14.79], [7.32, 2.783, 16.221], [0.95, 10.568, 14.259], [3.11, 7.739, 12.464]]}, "run_times": ["melt and quench of 2 cells with the learned potential PET-MAD, 64 runs (156 atoms): 2,221 to 5,518 s each on 4 vCPUs (AMD EPYC, Intel Xeon).", "r²SCAN relaxation, 127 runs (156 atoms): 96 to 543 s each on 16 vCPUs (AMD EPYC, Intel Xeon).", "HSE06 single point, 4 runs (156 atoms): 345 to 803 s each on 16 vCPUs (AMD EPYC, Intel Xeon)."]}